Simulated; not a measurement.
{"formula": "C12H14N4O4", "space_group": "P-1", "property": "refractive index and optical absorption", "method": {"name": "r²SCAN+rVV10 by independent particles, moved to HSE06's gap, without excitons, local fields, phonons or spin–orbit coupling", "program": "dft", "known_error": "In our tests on three crystals of molecules or rare-gas atoms the refractive index was 6 to 9% too high, partly because their relaxed cells are denser than the measured ones."}, "notes": ["Local fields, which are strong in a molecule or a molecular ion, would lower the index most along its bonds, and can halve the birefringence, though they hardly changed a carbonate's.", "The onsets rest on HSE06's gap, which is too narrow in such crystals, and leave out excitons, which lower a real edge and so take back much of that error, or reverse it. In our two tests, that gap lay 0.3 and 0.4 eV above the measured edge of absorption.", "Coordinates of k are in the reciprocal axes of the conventional cell."], "caution": "The crystal's structure or ground state is in some doubt; see the notes after the results.", "structure": {"cell": {"a": 6.798, "b": 7.722, "c": 11.6, "alpha": 89.13, "beta": 78.14, "gamma": 80.24}, "sites": [["C", "2i", 0.0081, 0.2207, 0.1231], ["C", "2i", 0.1112, 0.228, -0.006], ["C", "2i", 0.1618, 0.1404, 0.1978], ["C", "2i", 0.2325, 0.6437, 0.4966], ["C", "2i", 0.2737, 0.3442, 0.9832], ["C", "2i", 0.3001, 0.6857, 0.3785], ["C", "2i", 0.348, 0.2259, 0.1766], ["C", "2i", 0.3378, 0.6774, 0.5797], ["C", "2i", 0.4219, 0.2012, 0.5711], ["C", "2i", 0.4366, 0.2673, 0.052], ["C", "2i", 0.4691, 0.7651, 0.3453], ["C", "2i", 0.4826, 0.2467, 0.4506], ["H", "2i", -0.0001, 0.2768, 0.9403], ["H", "2i", 0.0587, 0.6452, 0.8444], ["H", "2i", 0.1157, 0.8553, 0.8643], ["H", "2i", 0.0852, 0.1432, 0.2904], ["H", "2i", 0.0977, 0.5841, 0.5219], ["H", "2i", 0.1817, 0.095, 0.9601], ["H", "2i", 0.2109, 0.0005, 0.1726], ["H", "2i", 0.2019, 0.4752, 0.0194], ["H", "2i", 0.2533, 0.161, 0.394], ["H", "2i", 0.2878, 0.6457, 0.6709], ["H", "2i", 0.3465, 0.3614, 0.8917], ["H", "2i", 0.4508, 0.6477, 0.9476], ["H", "2i", 0.4797, 0.1996, 0.7449], ["H", "2i", 0.5202, 0.1433, 0.008], ["O", "2i", 0.0502, 0.5634, 0.3201], ["O", "2i", 0.1406, 0.0911, 0.5419], ["O", "2i", 0.2056, 0.0813, 0.717], ["O", "2i", 0.256, 0.6839, 0.1874], ["N", "2i", 0.1952, 0.6427, 0.2897], ["N", "2i", 0.2462, 0.1202, 0.613], ["N", "2i", 0.3788, 0.2188, 0.3678], ["N", "2i", 0.4473, 0.263, 0.2539]], "relaxed_in": "r²SCAN+rVV10", "starting_structure": "a measured one from the Crystallography Open Database"}, "values": {"refractive_index_at_long_wavelengths": 1.94, "electronic_permittivity": 3.75, "refractive_index_at_589_nm": 2.16, "refractive_index_at_589_nm_by_polarisation": {"at 37° from b": 1.55, "at 51° from a": 2.14, "at 31° from c": 2.64}, "birefringence_at_long_wavelengths": 0.731, "birefringence_at_589_nm": 1.086, "abbe_number": null, "onset_of_direct_absorption_at_1_per_μm_eV": 2.56, "onset_above_band_gap_eV": 0.04, "onset_of_direct_absorption_at_10_per_μm_eV": 2.73, "direct_absorption_at_589_nm_per_μm": 0, "efficiency_of_an_ideal_solar_cell_0.5_μm_thick_by_direct_absorption_percent": 10.5}, "ground_state": {"method": "r²SCAN+rVV10", "program": "dft", "energy_above_hull_meV_per_atom": 398, "magnetic_order": "none"}, "notes_on_the_results": {"notes": ["Every transition is moved up by 0.73 eV, which makes the least direct gap 2.56 eV, as in HSE06. The band gap in HSE06 is 2.52 eV, and without phonons nothing is absorbed between the two.", "The transition across r²SCAN+rVV10's least direct gap, at a point near k = (0, 0.4, −0.4), is weak: its Kane energy 2|p|²/m is 0.14 eV, as a mean over polarisations. The first transition at that point whose mean Kane energy is 1 eV or more lies 0.58 eV higher.", "Some polarisation reaches 1 per μm at 2.56 eV, and at 2.88 eV all of them do, a spread of 0.33 eV. The first polarisation lies at 39° from a and the last at 39° from b, 87° apart.", "Up to 10 eV, the mean ε₂, smoothed by 0.1 eV, has peaks of 7.3 at 3.1 eV, 2.8 at 5.5 eV, 1.7 at 6.6 eV and 1.0 at 7.6 eV.", "The mean index rises by 0.4997 from 656 to 486 nm, for an Abbe number of 2.3, which doesn't count, since the crystal absorbs at or near those wavelengths.", "Sunlight (AM1.5G) offers 5.9 mA/cm² above the band gap of 2.52 eV, of which a film 500 nm thick on a mirror, with no reflection at its front, absorbs 5.2. With only the radiative loss of a perfect absorber with that gap, a film's efficiency would be 10.5%.", "The remaining notes are on the crystal's structure and ground state.", "Its volume ends 9% smaller than in the measured structure from which it began. The calculation leaves out thermal and zero-point expansion.", "In our tests on crystals of molecules, so narrow a gap in r²SCAN+rVV10 was typically 25 to 40% narrower than HSE06's, which may itself be too narrow."]}, "run_times": {"this_property": ["HSE06 single point with band energies (68 atoms, 18 k-points, bands at 7 k-points): 81 s on 32 vCPUs (Intel Xeon).", "r²SCAN+rVV10 single point with independent-particle optics (68 atoms, 32 k-points, 257 bands, k·p interpolation between the k-points): 98 s on 16 vCPUs (Intel Xeon).", "r²SCAN+rVV10 single point with independent-particle optics (68 atoms, 32 k-points, 1 k-point for the optics, 86 empty bands): 61 s on 16 vCPUs (Intel Xeon).", "Together these used 86 vCPU-minutes."]}}